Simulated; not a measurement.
{"formula": "La2Ir5Ga4", "space_group": "Fmmm", "property": "optical response and colour of a metal", "method": {"name": "r²SCAN", "program": "dft", "known_error": "In our tests on 21 metals, its reflectance near 633 nm missed the measured one by 4 percentage points in the median, but by 19 to 28 in copper, TiN and AuAl₂, and in an earlier test by 38 in VN."}, "notes": ["The spectrum is that of independent particles, without local fields or spin–orbit coupling. The free electrons' damping isn't calculated, but taken as 0.1 eV. The transitions between bands are smeared by 0.1 eV, and their lifetimes, which would smooth peaks and dips, are left out.", "A reflectance is a flat surface's at normal incidence, and the colour is that of its mirror reflection in daylight. They and ε are means over polarisations. The film is free-standing and has that mean ε, and the sunlight is AM1.5G. The sphere is far smaller than the wavelength, and a value for a range is a mean over photon energy.", "r²SCAN misplaces the f levels of La, so the transitions from or to them are unreliable.", "The lowest plasmon is taken as the first energy at which ε₁ rises through zero with an ε₂ under 2, or under 5 if that zero is sharp. The strongest peak of energy loss can lie far higher. Over 8 eV ε₁ often grazes zero, so the plasmon can be many eV wide, and another zero could have counted. Its energy hasn't been tested against measurement."], "structure": {"cell": {"a": 5.719, "b": 9.693, "c": 14.888}, "sites": [["La", "8i", 0, 0, 0.3753], ["Ir", "4a", 0, 0, 0], ["Ir", "8e", 0.25, 0.25, 0], ["Ir", "8f", 0.25, 0.25, 0.25], ["Ga", "16m", 0, 0.1585, 0.13]], "relaxed_in": "r²SCAN", "starting_structure": "a calculated one from the Alexandria database"}, "values": {"unscreened_plasma_energy_of_free_electrons_eV": 3.41, "least_unscreened_plasma_energy_over_polarisations_eV": 2.02, "polarisation_of_plasmon_and_onset": "along c", "lowest_plasmon_eV": 12.85, "interband_onset_eV": null, "reflectance_percent": {"450 nm": 52, "550 nm": 51, "633 nm": 53, "650 nm": 54}, "permittivity_at_633_nm": {"ε1": -0.2, "ε2": 13}, "interband_ε2": {"0.5 eV": 87, "0.75 eV": 69, "1 eV": 39, "1.25 eV": 28, "1.5 eV": 19, "2 eV": 13, "3 eV": 11, "5 eV": 6.8}, "plasmonic_quality_−ε1/ε2_at_633_nm": 0.01, "colour_CIELAB": {"L*": 77, "a*": 2, "b*": 0, "C*": 2}, "sunlight_absorbed_by_an_opaque_piece_percent": 42, "daylight_through_a_10_nm_film_percent": 30, "width_of_hyperbolic_range_eV": 0.0, "absorption_of_a_small_sphere_in_water_um2_per_um3": {"400 to 700 nm": 17, "700 to 1350 nm": 4.9}, "mean_interband_ε2_from_800_to_2500_nm": 46}, "ground_state": {"method": "r²SCAN", "program": "dft", "energy_above_hull_meV_per_atom": 36, "magnetic_order": "none"}, "notes_on_the_results": {"notes": ["The free electrons' plasma energy is 3.41 eV (2.5 along a, 2.0 along b and 5.0 along c). The plasmon is given for light polarised along c, where the crystal conducts best. That polarisation's ε₁ first rises through zero at 4.83 eV, but with an ε₂ of 5.7 that is too damped to count as a plasmon. The lowest zero that is sharp, or has little loss, is the plasmon at 12.85 eV.", "Up to 8 eV, the mean ε₂ of the transitions between bands has a local peak of 7.9 at 5.6 eV. For light polarised along c, the ε₂ of the transitions between bands is already over 1 at 0.3 eV, the lowest energy that is looked at, so no onset is given. A clear window, in which it stays under 1 just above the plasmon, is looked for only where the plasmon lies under 5 eV.", "At 633 nm, by axis, ε is 3.9 + 15i along a, 7.2 + 14i along b and −12 + 11i along c. Depending on the polarisation, it reflects 45% along a, 43% along b and 70% along c, a contrast of 28 points by the unrounded values.", "The absorption of a small sphere of it in water has no strong, clear peak between 0.5 and 5 eV, but rises to 49 μm² per μm³ by 5 eV. The sphere's plasmon needs ε₁ near −3.5 and a small ε₂.", "From 0.3 eV, the lowest energy that is looked at, to 2.68 eV, ε₁ is negative for one polarisation and positive for another, and that is the widest of several such stretches. But to count as hyperbolic it has to be larger in size than ε₂ in both, and no such range is 0.05 eV wide. Within that stretch it comes nearest at 2.12 eV, where ε is 5.1 + 16i along a, 9.0 + 15i along b and −8.7 + 10i along c."]}, "run_times": {"this_property": ["r²SCAN single point with independent-particle optics (11 atoms, 300 k-points, 150-point k-mesh for the optics, 191 bands, k·p interpolation between the k-points): 4.0 min on 4 vCPUs (AMD EPYC)."]}}